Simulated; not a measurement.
{"material": "amorphous Nb₀.₆Hf₀.₄O₁.₄N₀.₆ on GaN", "family": "amorphous insulators on GaN and silicon carbide", "design": {"channel": "GaN", "host": "Nb", "guest": "Hf", "share": 0.4, "nitrogen": 0.3}, "what": "one periodic stack of amorphous Nb₀.₆Hf₀.₄O₁.₄N₀.₆ and GaN(0001), with two interfaces", "formula": "Ga120Hf14Nb21H18N143O55", "method": "Quenched from the melt with the learned potential PET-MAD, and partly relaxed in r²SCAN with the channel's inner planes held. The barriers use this stack's line-up, HSE06 edges for the channel, and dielectric-dependent PBE0 edges for the vibrating glass. The channel is two mirrored halves, whose backs are capped with hydrogen and face each other across a gap.", "check_against_measurements": {"summary": "Barriers for holes were compared with 18 photoemission values from three groups, mostly of simple oxides on GaN. A change of insulator within one group's values was 0.63 eV off, against 1.03 eV for predicting no change, but among the metal oxides alone it was hardly better than predicting no change. Barriers for electrons failed the same check (1.6 eV off, no better than no change), and oxynitrides, the interface's own dipole and the other properties are unchecked.", "properties": {"barrier for holes": {"bar": "missed, with an error in a change of 0.63 eV, where 0.5 was allowed and predicting no change gives 1.03", "least_change_taken_as_resolved": "0.65 eV"}}, "failed": {"barrier for electrons": "an error in a change of 1.63 eV, against a bar of 0.50 and 1.60 for predicting no change"}}, "known_limit": "Against 12 measured cases on GaN and SiC, ten of this method's conduction edges were within about 0.8 eV, as often high as low. MgO's was about 3 eV too low, and that of an oxide of Al and Ti 1.5 eV too high. So a change in the barrier for electrons between insulators was no better than predicting none.", "caveats": ["By our own rule, a cell is partly crystallised if its cations' strongest Bragg peak is over half a perfect crystal's. Glassy ones have 0.15 to 0.4 of it, and some lie between.", "The hybrid's gaps of these glasses can miss those of real films by about 2 eV either way. Silica's is 9.9 eV against a measured 8.9 (Afanas'ev and Stesmans, 2000), and MgO's barriers on GaN are 2.3 eV for holes and 0.1 for electrons, against a measured 1.2 and 2.8 (Supardan and colleagues, 2019)."], "quench_ps": 13.8, "partly_crystallised": false, "strongest_bragg_peak_of_the_cations": 0.239, "barriers_ev": {"electrons": 0.442, "holes": -0.188}, "r2scan_gap_at_one_k_point_ev": 1.971, "largest_force_left_ev_angstrom": 0.216, "structure_from_learned_potential": {"lattice_angstrom": [[9.567, 5.524, 0.0], [-9.567, 5.524, 0.0], [0.0, 0.0, 46.57]], "sites_fractional": [["Ga", 0.0002, 0.5041, 0.601], ["Ga", 0.1678, 0.8303, 0.6002], ["Ga", 0.9996, 0.9925, 0.6017], ["Ga", 0.1663, 0.328, 0.6037], ["Ga", 0.3317, 0.663, 0.6002], ["Ga", 0.3318, 0.1596, 0.6016], ["Ga", 0.4953, 0.4941, 0.6037], ["Ga", 0.667, 0.8358, 0.6027], ["Ga", 0.5007, 0.9958, 0.6029], ["Ga", 0.6658, 0.3315, 0.6021], ["Ga", 0.8315, 0.6642, 0.6039], ["Ga", 0.8356, 0.1703, 0.604], ["N", 0.1688, 0.6655, 0.5866], ["N", 0.3362, 0.9984, 0.5878], ["N", 0.1653, 0.1607, 0.5888], ["N", 0.3314, 0.4939, 0.5886], ["N", 0.5006, 0.8308, 0.5882], ["N", 0.4975, 0.3303, 0.5894], ["N", 0.663, 0.6648, 0.5901], ["N", 0.8342, 0.001, 0.5897], ["N", 0.6669, 0.1659, 0.5893], ["N", 0.8296, 0.4984, 0.5887], ["N", 0.9977, 0.8248, 0.5879], ["N", 0.0025, 0.3357, 0.5894], ["Ga", 0.167, 0.6666, 0.5456], ["Ga", 0.3342, 0.0, 0.5463], ["Ga", 0.1665, 0.166, 0.5468], ["Ga", 0.333, 0.4986, 0.5467], ["Ga", 0.5004, 0.8334, 0.5464], ["Ga", 0.4997, 0.3332, 0.5468], ["Ga", 0.6661, 0.6664, 0.5474], ["Ga", 0.8333, 0.0004, 0.5471], ["Ga", 0.6669, 0.1666, 0.5471], ["Ga", 0.8329, 0.5003, 0.5467], ["Ga", 0.9994, 0.8316, 0.5464], ["Ga", 0.0006, 0.3336, 0.5472], ["N", 0.0, 0.5, 0.533], ["N", 0.1667, 0.8333, 0.533], ["N", 0.0, 0.0, 0.533], ["N", 0.1667, 0.3333, 0.533], ["N", 0.3333, 0.6667, 0.533], ["N", 0.3333, 0.1667, 0.533], ["N", 0.5, 0.5, 0.533], ["N", 0.6667, 0.8333, 0.533], ["N", 0.5, 0.0, 0.533], ["N", 0.6667, 0.3333, 0.533], ["N", 0.8333, 0.6667, 0.533], ["N", 0.8333, 0.1667, 0.533], ["Ga", 0.0, 0.5, 0.4909], ["Ga", 0.1667, 0.8333, 0.4909], ["Ga", 0.0, 0.0, 0.4909], ["Ga", 0.1667, 0.3333, 0.4909], ["Ga", 0.3333, 0.6667, 0.4909], ["Ga", 0.3333, 0.1667, 0.4909], ["Ga", 0.5, 0.5, 0.4909], ["Ga", 0.6667, 0.8333, 0.4909], ["Ga", 0.5, 0.0, 0.4909], ["Ga", 0.6667, 0.3333, 0.4909], ["Ga", 0.8333, 0.6667, 0.4909], ["Ga", 0.8333, 0.1667, 0.4909], ["N", 0.1667, 0.6667, 0.4772], ["N", 0.3333, 1.0, 0.4772], ["N", 0.1667, 0.1667, 0.4772], ["N", 0.3333, 0.5, 0.4772], ["N", 0.5, 0.8333, 0.4772], ["N", 0.5, 0.3333, 0.4772], ["N", 0.6667, 0.6667, 0.4772], ["N", 0.8333, 1.0, 0.4772], ["N", 0.6667, 0.1667, 0.4772], ["N", 0.8333, 0.5, 0.4772], ["N", 0.0, 0.8333, 0.4772], ["N", 1.0, 0.3333, 0.4772], ["Ga", 0.1667, 0.6667, 0.4352], ["Ga", 0.3333, 1.0, 0.4352], ["Ga", 0.1667, 0.1667, 0.4352], ["Ga", 0.3333, 0.5, 0.4352], ["Ga", 0.5, 0.8333, 0.4352], ["Ga", 0.5, 0.3333, 0.4352], ["Ga", 0.6667, 0.6667, 0.4352], ["Ga", 0.8333, 1.0, 0.4352], ["Ga", 0.6667, 0.1667, 0.4352], ["Ga", 0.8333, 0.5, 0.4352], ["Ga", 0.0, 0.8333, 0.4352], ["Ga", 1.0, 0.3333, 0.4352], ["N", 0.0, 0.5, 0.4214], ["N", 0.1667, 0.8333, 0.4214], ["N", 0.0, 0.0, 0.4214], ["N", 0.1667, 0.3333, 0.4214], ["N", 0.3333, 0.6667, 0.4214], ["N", 0.3333, 0.1667, 0.4214], ["N", 0.5, 0.5, 0.4214], ["N", 0.6667, 0.8333, 0.4214], ["N", 0.5, 0.0, 0.4214], ["N", 0.6667, 0.3333, 0.4214], ["N", 0.8333, 0.6667, 0.4214], ["N", 0.8333, 0.1667, 0.4214], ["Ga", 0.0, 0.5, 0.3794], ["Ga", 0.1667, 0.8333, 0.3794], ["Ga", 0.0, 0.0, 0.3794], ["Ga", 0.1667, 0.3333, 0.3794], ["Ga", 0.3333, 0.6667, 0.3794], ["Ga", 0.3333, 0.1667, 0.3794], ["Ga", 0.5, 0.5, 0.3794], ["Ga", 0.6667, 0.8333, 0.3794], ["Ga", 0.5, 0.0, 0.3794], ["Ga", 0.6667, 0.3333, 0.3794], ["Ga", 0.8333, 0.6667, 0.3794], ["Ga", 0.8333, 0.1667, 0.3794], ["N", 0.1667, 0.6667, 0.3657], ["N", 0.3333, 1.0, 0.3657], ["N", 0.1667, 0.1667, 0.3657], ["N", 0.3333, 0.5, 0.3657], ["N", 0.5, 0.8333, 0.3657], ["N", 0.5, 0.3333, 0.3657], ["N", 0.6667, 0.6667, 0.3657], ["N", 0.8333, 1.0, 0.3657], ["N", 0.6667, 0.1667, 0.3657], ["N", 0.8333, 0.5, 0.3657], ["N", 0.0, 0.8333, 0.3657], ["N", 1.0, 0.3333, 0.3657], ["H", 0.3333, 1.0, 0.3438], ["H", 0.1667, 0.1667, 0.3438], ["H", 0.3333, 0.5, 0.3438], ["H", 0.5, 0.8333, 0.3438], ["H", 0.6667, 0.6667, 0.3438], ["H", 0.6667, 0.1667, 0.3438], ["H", 0.8333, 0.5, 0.3438], ["H", 0.0, 0.8333, 0.3438], ["H", 1.0, 0.3333, 0.3438], ["Ga", 0.9946, 0.5005, 0.0018], ["Ga", 0.1651, 0.8373, 0.0012], ["Ga", 0.9999, 0.0024, 0.0005], ["Ga", 0.1612, 0.3332, 0.0013], ["Ga", 0.3328, 0.6686, 0.0071], ["Ga", 0.3305, 0.1686, 0.0011], ["Ga", 0.5022, 0.5024, 0.9985], ["Ga", 0.6731, 0.839, 0.9974], ["Ga", 0.4958, 0.004, 0.0001], ["Ga", 0.6619, 0.3373, 0.9992], ["Ga", 0.8314, 0.6683, 0.9988], ["Ga", 0.8307, 0.1707, 0.0017], ["N", 0.1653, 0.6686, 0.0143], ["N", 0.3307, 0.0009, 0.0149], ["N", 0.1647, 0.1697, 0.0148], ["N", 0.3327, 0.5005, 0.013], ["N", 0.5025, 0.8369, 0.012], ["N", 0.4965, 0.3353, 0.0141], ["N", 0.667, 0.6719, 0.0129], ["N", 0.8333, 0.0045, 0.0137], ["N", 0.6621, 0.1691, 0.0141], ["N", 0.829, 0.5017, 0.0141], ["N", 0.997, 0.8339, 0.0138], ["N", 0.9978, 0.3367, 0.015], ["Ga", 0.165, 0.667, 0.0569], ["Ga", 0.3333, 0.0004, 0.0562], ["Ga", 0.1664, 0.1664, 0.0562], ["Ga", 0.3339, 0.4981, 0.0562], ["Ga", 0.5032, 0.8361, 0.0559], ["Ga", 0.5, 0.3335, 0.0556], ["Ga", 0.6672, 0.6676, 0.0549], ["Ga", 0.8336, 0.0004, 0.0556], ["Ga", 0.6662, 0.1678, 0.0557], ["Ga", 0.8318, 0.5001, 0.0558], ["Ga", 0.9989, 0.8331, 0.0557], ["Ga", 0.9996, 0.3334, 0.0565], ["N", 0.0, 0.5, 0.0695], ["N", 0.1667, 0.8333, 0.0695], ["N", 0.0, 0.0, 0.0695], ["N", 0.1667, 0.3333, 0.0695], ["N", 0.3333, 0.6667, 0.0695], ["N", 0.3333, 0.1667, 0.0695], ["N", 0.5, 0.5, 0.0695], ["N", 0.6667, 0.8333, 0.0695], ["N", 0.5, 0.0, 0.0695], ["N", 0.6667, 0.3333, 0.0695], ["N", 0.8333, 0.6667, 0.0695], ["N", 0.8333, 0.1667, 0.0695], ["Ga", 0.0, 0.5, 0.1115], ["Ga", 0.1667, 0.8333, 0.1115], ["Ga", 0.0, 0.0, 0.1115], ["Ga", 0.1667, 0.3333, 0.1115], ["Ga", 0.3333, 0.6667, 0.1115], ["Ga", 0.3333, 0.1667, 0.1115], ["Ga", 0.5, 0.5, 0.1115], ["Ga", 0.6667, 0.8333, 0.1115], ["Ga", 0.5, 0.0, 0.1115], ["Ga", 0.6667, 0.3333, 0.1115], ["Ga", 0.8333, 0.6667, 0.1115], ["Ga", 0.8333, 0.1667, 0.1115], ["N", 0.1667, 0.6667, 0.1253], ["N", 0.3333, 1.0, 0.1253], ["N", 0.1667, 0.1667, 0.1253], ["N", 0.3333, 0.5, 0.1253], ["N", 0.5, 0.8333, 0.1253], ["N", 0.5, 0.3333, 0.1253], ["N", 0.6667, 0.6667, 0.1253], ["N", 0.8333, 1.0, 0.1253], ["N", 0.6667, 0.1667, 0.1253], ["N", 0.8333, 0.5, 0.1253], ["N", 0.0, 0.8333, 0.1253], ["N", 1.0, 0.3333, 0.1253], ["Ga", 0.1667, 0.6667, 0.1673], ["Ga", 0.3333, 1.0, 0.1673], ["Ga", 0.1667, 0.1667, 0.1673], ["Ga", 0.3333, 0.5, 0.1673], ["Ga", 0.5, 0.8333, 0.1673], ["Ga", 0.5, 0.3333, 0.1673], ["Ga", 0.6667, 0.6667, 0.1673], ["Ga", 0.8333, 1.0, 0.1673], ["Ga", 0.6667, 0.1667, 0.1673], ["Ga", 0.8333, 0.5, 0.1673], ["Ga", 0.0, 0.8333, 0.1673], ["Ga", 1.0, 0.3333, 0.1673], ["N", 0.0, 0.5, 0.1811], ["N", 0.1667, 0.8333, 0.1811], ["N", 0.0, 0.0, 0.1811], ["N", 0.1667, 0.3333, 0.1811], ["N", 0.3333, 0.6667, 0.1811], ["N", 0.3333, 0.1667, 0.1811], ["N", 0.5, 0.5, 0.1811], ["N", 0.6667, 0.8333, 0.1811], ["N", 0.5, 0.0, 0.1811], ["N", 0.6667, 0.3333, 0.1811], ["N", 0.8333, 0.6667, 0.1811], ["N", 0.8333, 0.1667, 0.1811], ["Ga", 0.0, 0.5, 0.2231], ["Ga", 0.1667, 0.8333, 0.2231], ["Ga", 0.0, 0.0, 0.2231], ["Ga", 0.1667, 0.3333, 0.2231], ["Ga", 0.3333, 0.6667, 0.2231], ["Ga", 0.3333, 0.1667, 0.2231], ["Ga", 0.5, 0.5, 0.2231], ["Ga", 0.6667, 0.8333, 0.2231], ["Ga", 0.5, 0.0, 0.2231], ["Ga", 0.6667, 0.3333, 0.2231], ["Ga", 0.8333, 0.6667, 0.2231], ["Ga", 0.8333, 0.1667, 0.2231], ["N", 0.1667, 0.6667, 0.2368], ["N", 0.3333, 1.0, 0.2368], ["N", 0.1667, 0.1667, 0.2368], ["N", 0.3333, 0.5, 0.2368], ["N", 0.5, 0.8333, 0.2368], ["N", 0.5, 0.3333, 0.2368], ["N", 0.6667, 0.6667, 0.2368], ["N", 0.8333, 1.0, 0.2368], ["N", 0.6667, 0.1667, 0.2368], ["N", 0.8333, 0.5, 0.2368], ["N", 0.0, 0.8333, 0.2368], ["N", 1.0, 0.3333, 0.2368], ["H", 0.3333, 1.0, 0.2587], ["H", 0.1667, 0.1667, 0.2587], ["H", 0.3333, 0.5, 0.2587], ["H", 0.5, 0.8333, 0.2587], ["H", 0.6667, 0.6667, 0.2587], ["H", 0.6667, 0.1667, 0.2587], ["H", 0.8333, 0.5, 0.2587], ["H", 0.0, 0.8333, 0.2587], ["H", 1.0, 0.3333, 0.2587], ["N", 0.7913, 0.5232, 0.7616], ["Nb", 0.5504, 0.2272, 0.8747], ["N", 0.5064, 0.9876, 0.6436], ["Nb", 0.4896, 0.6568, 0.66], ["O", 0.7174, 0.7543, 0.7478], ["Hf", 0.9082, 0.427, 0.7069], ["O", 0.4455, 0.2847, 0.7555], ["O", 0.4182, 0.637, 0.6962], ["N", 0.9752, 0.165, 0.9166], ["O", 0.8475, 0.2058, 0.7868], ["O", 0.5371, 0.1039, 0.6901], ["O", 0.663, 0.6907, 0.688], ["Nb", 0.5851, 0.7621, 0.7228], ["O", 0.3873, 0.7707, 0.8774], ["O", 0.7085, 0.3846, 0.8596], ["O", 0.5124, 0.3673, 0.8999], ["Nb", 0.3002, 0.2942, 0.8795], ["Nb", 0.1709, 0.6455, 0.662], ["O", 0.1676, 0.8325, 0.9615], ["O", 0.8215, 0.224, 0.7006], ["N", 0.2316, 0.1072, 0.9095], ["O", 0.0496, 0.6819, 0.7362], ["N", 0.1116, 0.1494, 0.8646], ["O", 0.1128, 0.886, 0.8445], ["O", 0.2572, 0.8096, 0.7978], ["O", 0.9389, 0.0938, 0.7407], ["O", 0.9556, 0.322, 0.8635], ["O", 0.5609, 0.4929, 0.8037], ["Hf", 0.8921, 0.4515, 0.8784], ["O", 0.5224, 0.5102, 0.9603], ["O", 0.6569, 0.838, 0.6451], ["N", 0.2564, 0.8063, 0.6898], ["O", 0.6665, 0.3649, 0.6423], ["O", 0.7114, 0.8739, 0.9586], ["O", 0.3554, 0.4446, 0.8518], ["Hf", 0.7809, 0.1438, 0.7452], ["N", 0.2702, 0.0647, 0.7001], ["O", 0.5991, 0.7308, 0.8458], ["O", 0.164, 0.2438, 0.6994], ["Nb", 0.2095, 0.8901, 0.7233], ["N", 0.9496, 0.8399, 0.7018], ["Hf", 0.0055, 0.6664, 0.9366], ["Nb", 0.6633, 0.4894, 0.6672], ["O", 0.5838, 0.0887, 0.86], ["N", 0.4772, 0.4823, 0.6474], ["O", 0.0143, 0.577, 0.6377], ["O", 0.0527, 0.6318, 0.8571], ["Nb", 0.4772, 0.5782, 0.8241], ["O", 0.9548, 0.392, 0.746], ["Nb", 0.3533, 0.9811, 0.6642], ["Nb", 0.0407, 0.0547, 0.715], ["Nb", 0.0112, 0.2562, 0.6681], ["O", 0.6604, 0.2422, 0.7434], ["O", 0.6579, 0.6841, 0.9131], ["Nb", 0.088, 0.7469, 0.8166], ["O", 0.1286, 0.3194, 0.9619], ["O", 0.3994, 0.6534, 0.8017], ["O", 0.4976, 0.117, 0.912], ["Hf", 0.6427, 0.5026, 0.9307], ["O", 0.2542, 0.3565, 0.9113], ["N", 0.0838, 0.5433, 0.9097], ["N", 0.3651, 0.9588, 0.7467], ["N", 0.6553, 0.3437, 0.958], ["Hf", 0.6076, 0.3693, 0.7798], ["N", 0.8479, 0.1903, 0.6445], ["O", 0.3011, 0.1465, 0.9623], ["N", 0.9348, 0.8925, 0.8996], ["O", 0.0132, 0.0157, 0.9612], ["O", 0.8429, 0.5656, 0.9088], ["Nb", 0.6882, 0.1079, 0.8086], ["O", 0.9835, 0.9315, 0.6391], ["Hf", 0.8958, 0.7523, 0.7468], ["O", 0.0141, 0.5411, 0.8065], ["O", 0.7879, 0.6561, 0.644], ["Hf", 0.5741, 0.895, 0.8584], ["Hf", 0.3149, 0.2696, 0.6704], ["O", 0.3884, 0.1912, 0.8572], ["Nb", 0.1255, 0.168, 0.9366], ["N", 0.1739, 0.8342, 0.906], ["Hf", 0.9844, 0.3463, 0.9343], ["Nb", 0.4306, 0.8505, 0.7774], ["Nb", 0.1012, 0.9721, 0.8799], ["Hf", 0.9203, 0.1382, 0.872], ["O", 0.8217, 0.2044, 0.9627], ["N", 0.9786, 0.7512, 0.7879], ["N", 0.6563, 0.9431, 0.712], ["Nb", 0.8571, 0.8544, 0.6693], ["O", 0.333, 0.1387, 0.6427], ["O", 0.4359, 0.7333, 0.749], ["N", 0.7969, 0.2955, 0.9114], ["O", 0.8422, 0.6615, 0.9591], ["O", 0.7137, 0.9609, 0.8936], ["O", 0.7753, 0.0434, 0.839], ["Hf", 0.3126, 0.0075, 0.9363], ["Nb", 0.1962, 0.6992, 0.8856], ["O", 0.5004, 0.3461, 0.6929], ["O", 0.5123, 0.915, 0.8183], ["Nb", 0.9665, 0.5467, 0.7686], ["O", 0.6233, 0.2367, 0.8064], ["N", 0.6186, 0.0014, 0.7718], ["Nb", 0.6623, 0.1976, 0.9404], ["N", 0.9129, 0.0448, 0.6824], ["N", 0.1636, 0.2934, 0.6439], ["N", 0.0732, 0.4634, 0.6827], ["O", 0.7934, 0.5126, 0.6956], ["O", 0.4863, 0.021, 0.9607], ["Hf", 0.6781, 0.0542, 0.6726], ["O", 0.0793, 0.9475, 0.7464], ["Nb", 0.7689, 0.8666, 0.9205], ["O", 0.0008, 0.5106, 0.9622], ["O", 0.2071, 0.8404, 0.6391], ["N", 0.3269, 0.6512, 0.6416], ["Hf", 0.4736, 0.1789, 0.7242]]}, "structure_after_r2scan": {"lattice_angstrom": [[9.567, 5.524, 0.0], [-9.567, 5.524, 0.0], [0.0, 0.0, 46.57]], "sites_fractional": [["Ga", 0.9995, 0.5037, 0.6011], ["Ga", 0.1685, 0.8294, 0.6008], ["Ga", 0.9945, 0.9903, 0.6025], ["Ga", 0.1648, 0.3267, 0.6038], ["Ga", 0.3307, 0.662, 0.6005], ["Ga", 0.3305, 0.158, 0.602], ["Ga", 0.4941, 0.4917, 0.6033], ["Ga", 0.664, 0.8288, 0.6015], ["Ga", 0.5015, 0.9962, 0.6038], ["Ga", 0.6646, 0.3302, 0.6024], ["Ga", 0.8305, 0.662, 0.6042], ["Ga", 0.8341, 0.1703, 0.6045], ["N", 0.1686, 0.6653, 0.5866], ["N", 0.3361, 0.9976, 0.588], ["N", 0.1628, 0.158, 0.5893], ["N", 0.3302, 0.493, 0.5885], ["N", 0.4989, 0.8301, 0.5883], ["N", 0.4957, 0.3276, 0.5891], ["N", 0.6628, 0.6604, 0.589], ["N", 0.8308, 0.9996, 0.5896], ["N", 0.6666, 0.1655, 0.5892], ["N", 0.8292, 0.4971, 0.5886], ["N", 0.9981, 0.8251, 0.5888], ["N", 0.002, 0.3352, 0.5894], ["Ga", 0.1671, 0.6667, 0.5457], ["Ga", 0.3344, 0.0001, 0.5466], ["Ga", 0.1662, 0.1656, 0.5471], ["Ga", 0.3329, 0.4987, 0.5468], ["Ga", 0.4999, 0.8336, 0.5467], ["Ga", 0.4995, 0.3329, 0.547], ["Ga", 0.6662, 0.6655, 0.5472], ["Ga", 0.833, 0.0006, 0.5473], ["Ga", 0.6668, 0.1665, 0.5473], ["Ga", 0.8326, 0.5001, 0.5469], ["Ga", 0.9994, 0.8317, 0.5469], ["Ga", 0.0005, 0.3335, 0.5473], ["N", 0.0, 0.5, 0.533], ["N", 0.1667, 0.8333, 0.533], ["N", 0.0, 0.0, 0.533], ["N", 0.1667, 0.3333, 0.533], ["N", 0.3333, 0.6667, 0.533], ["N", 0.3333, 0.1667, 0.533], ["N", 0.5, 0.5, 0.533], ["N", 0.6667, 0.8333, 0.533], ["N", 0.5, 0.0, 0.533], ["N", 0.6667, 0.3333, 0.533], ["N", 0.8333, 0.6667, 0.533], ["N", 0.8333, 0.1667, 0.533], ["Ga", 0.0, 0.5, 0.4909], ["Ga", 0.1667, 0.8333, 0.4909], ["Ga", 0.0, 0.0, 0.4909], ["Ga", 0.1667, 0.3333, 0.4909], ["Ga", 0.3333, 0.6667, 0.4909], ["Ga", 0.3333, 0.1667, 0.4909], ["Ga", 0.5, 0.5, 0.4909], ["Ga", 0.6667, 0.8333, 0.4909], ["Ga", 0.5, 0.0, 0.4909], ["Ga", 0.6667, 0.3333, 0.4909], ["Ga", 0.8333, 0.6667, 0.4909], ["Ga", 0.8333, 0.1667, 0.4909], ["N", 0.1667, 0.6667, 0.4772], ["N", 0.3333, 1.0, 0.4772], ["N", 0.1667, 0.1667, 0.4772], ["N", 0.3333, 0.5, 0.4772], ["N", 0.5, 0.8333, 0.4772], ["N", 0.5, 0.3333, 0.4772], ["N", 0.6667, 0.6667, 0.4772], ["N", 0.8333, 1.0, 0.4772], ["N", 0.6667, 0.1667, 0.4772], ["N", 0.8333, 0.5, 0.4772], ["N", 0.0, 0.8333, 0.4772], ["N", 1.0, 0.3333, 0.4772], ["Ga", 0.1667, 0.6667, 0.4352], ["Ga", 0.3333, 1.0, 0.4352], ["Ga", 0.1667, 0.1667, 0.4352], ["Ga", 0.3333, 0.5, 0.4352], ["Ga", 0.5, 0.8333, 0.4352], ["Ga", 0.5, 0.3333, 0.4352], ["Ga", 0.6667, 0.6667, 0.4352], ["Ga", 0.8333, 1.0, 0.4352], ["Ga", 0.6667, 0.1667, 0.4352], ["Ga", 0.8333, 0.5, 0.4352], ["Ga", 0.0, 0.8333, 0.4352], ["Ga", 1.0, 0.3333, 0.4352], ["N", 0.0, 0.5, 0.4214], ["N", 0.1667, 0.8333, 0.4214], ["N", 0.0, 0.0, 0.4214], ["N", 0.1667, 0.3333, 0.4214], ["N", 0.3333, 0.6667, 0.4214], ["N", 0.3333, 0.1667, 0.4214], ["N", 0.5, 0.5, 0.4214], ["N", 0.6667, 0.8333, 0.4214], ["N", 0.5, 0.0, 0.4214], ["N", 0.6667, 0.3333, 0.4214], ["N", 0.8333, 0.6667, 0.4214], ["N", 0.8333, 0.1667, 0.4214], ["Ga", 0.0, 0.5, 0.3794], ["Ga", 0.1667, 0.8333, 0.3794], ["Ga", 0.0, 0.0, 0.3794], ["Ga", 0.1667, 0.3333, 0.3794], ["Ga", 0.3333, 0.6667, 0.3794], ["Ga", 0.3333, 0.1667, 0.3794], ["Ga", 0.5, 0.5, 0.3794], ["Ga", 0.6667, 0.8333, 0.3794], ["Ga", 0.5, 0.0, 0.3794], ["Ga", 0.6667, 0.3333, 0.3794], ["Ga", 0.8333, 0.6667, 0.3794], ["Ga", 0.8333, 0.1667, 0.3794], ["N", 0.1667, 0.6667, 0.3657], ["N", 0.3333, 1.0, 0.3657], ["N", 0.1667, 0.1667, 0.3657], ["N", 0.3333, 0.5, 0.3657], ["N", 0.5, 0.8333, 0.3657], ["N", 0.5, 0.3333, 0.3657], ["N", 0.6667, 0.6667, 0.3657], ["N", 0.8333, 1.0, 0.3657], ["N", 0.6667, 0.1667, 0.3657], ["N", 0.8333, 0.5, 0.3657], ["N", 0.0, 0.8333, 0.3657], ["N", 1.0, 0.3333, 0.3657], ["H", 0.3333, 1.0, 0.3438], ["H", 0.1667, 0.1667, 0.3438], ["H", 0.3333, 0.5, 0.3438], ["H", 0.5, 0.8333, 0.3438], ["H", 0.6667, 0.6667, 0.3438], ["H", 0.6667, 0.1667, 0.3438], ["H", 0.8333, 0.5, 0.3438], ["H", 0.0, 0.8333, 0.3438], ["H", 1.0, 0.3333, 0.3438], ["Ga", 0.998, 0.5003, 0.0014], ["Ga", 0.171, 0.8407, 0.0006], ["Ga", 0.999, 0.0032, 0.9994], ["Ga", 0.1639, 0.3313, 0.9999], ["Ga", 0.3337, 0.6687, 0.0065], ["Ga", 0.3303, 0.1681, 0.9998], ["Ga", 0.5079, 0.5058, 0.9972], ["Ga", 0.6729, 0.8409, 0.9987], ["Ga", 0.5014, 0.0074, 0.9996], ["Ga", 0.6666, 0.3394, 0.9989], ["Ga", 0.8391, 0.67, 0.9994], ["Ga", 0.8346, 0.172, 0.0009], ["N", 0.1673, 0.6702, 0.0143], ["N", 0.3357, 0.0046, 0.0144], ["N", 0.1654, 0.168, 0.0142], ["N", 0.3359, 0.501, 0.0121], ["N", 0.5023, 0.8377, 0.0126], ["N", 0.4978, 0.3358, 0.013], ["N", 0.6724, 0.6741, 0.0128], ["N", 0.8352, 0.0061, 0.0142], ["N", 0.6673, 0.1716, 0.014], ["N", 0.8337, 0.5025, 0.0145], ["N", 0.0031, 0.8382, 0.0136], ["N", 0.0025, 0.3371, 0.0146], ["Ga", 0.1651, 0.6672, 0.0566], ["Ga", 0.3338, 0.0011, 0.0558], ["Ga", 0.1663, 0.1661, 0.0557], ["Ga", 0.334, 0.4979, 0.0556], ["Ga", 0.5027, 0.8362, 0.0559], ["Ga", 0.4998, 0.3334, 0.0549], ["Ga", 0.6678, 0.6677, 0.0549], ["Ga", 0.8342, 0.0011, 0.0556], ["Ga", 0.667, 0.1681, 0.0555], ["Ga", 0.8325, 0.5, 0.0558], ["Ga", 0.9998, 0.834, 0.0554], ["Ga", 0.0001, 0.3334, 0.056], ["N", 0.0, 0.5, 0.0695], ["N", 0.1667, 0.8333, 0.0695], ["N", 0.0, 0.0, 0.0695], ["N", 0.1667, 0.3333, 0.0695], ["N", 0.3333, 0.6667, 0.0695], ["N", 0.3333, 0.1667, 0.0695], ["N", 0.5, 0.5, 0.0695], ["N", 0.6667, 0.8333, 0.0695], ["N", 0.5, 0.0, 0.0695], ["N", 0.6667, 0.3333, 0.0695], ["N", 0.8333, 0.6667, 0.0695], ["N", 0.8333, 0.1667, 0.0695], ["Ga", 0.0, 0.5, 0.1115], ["Ga", 0.1667, 0.8333, 0.1115], ["Ga", 0.0, 0.0, 0.1115], ["Ga", 0.1667, 0.3333, 0.1115], ["Ga", 0.3333, 0.6667, 0.1115], ["Ga", 0.3333, 0.1667, 0.1115], ["Ga", 0.5, 0.5, 0.1115], ["Ga", 0.6667, 0.8333, 0.1115], ["Ga", 0.5, 0.0, 0.1115], ["Ga", 0.6667, 0.3333, 0.1115], ["Ga", 0.8333, 0.6667, 0.1115], ["Ga", 0.8333, 0.1667, 0.1115], ["N", 0.1667, 0.6667, 0.1253], ["N", 0.3333, 1.0, 0.1253], ["N", 0.1667, 0.1667, 0.1253], ["N", 0.3333, 0.5, 0.1253], ["N", 0.5, 0.8333, 0.1253], ["N", 0.5, 0.3333, 0.1253], ["N", 0.6667, 0.6667, 0.1253], ["N", 0.8333, 1.0, 0.1253], ["N", 0.6667, 0.1667, 0.1253], ["N", 0.8333, 0.5, 0.1253], ["N", 0.0, 0.8333, 0.1253], ["N", 1.0, 0.3333, 0.1253], ["Ga", 0.1667, 0.6667, 0.1673], ["Ga", 0.3333, 1.0, 0.1673], ["Ga", 0.1667, 0.1667, 0.1673], ["Ga", 0.3333, 0.5, 0.1673], ["Ga", 0.5, 0.8333, 0.1673], ["Ga", 0.5, 0.3333, 0.1673], ["Ga", 0.6667, 0.6667, 0.1673], ["Ga", 0.8333, 1.0, 0.1673], ["Ga", 0.6667, 0.1667, 0.1673], ["Ga", 0.8333, 0.5, 0.1673], ["Ga", 0.0, 0.8333, 0.1673], ["Ga", 1.0, 0.3333, 0.1673], ["N", 0.0, 0.5, 0.1811], ["N", 0.1667, 0.8333, 0.1811], ["N", 0.0, 0.0, 0.1811], ["N", 0.1667, 0.3333, 0.1811], ["N", 0.3333, 0.6667, 0.1811], ["N", 0.3333, 0.1667, 0.1811], ["N", 0.5, 0.5, 0.1811], ["N", 0.6667, 0.8333, 0.1811], ["N", 0.5, 0.0, 0.1811], ["N", 0.6667, 0.3333, 0.1811], ["N", 0.8333, 0.6667, 0.1811], ["N", 0.8333, 0.1667, 0.1811], ["Ga", 0.0, 0.5, 0.2231], ["Ga", 0.1667, 0.8333, 0.2231], ["Ga", 0.0, 0.0, 0.2231], ["Ga", 0.1667, 0.3333, 0.2231], ["Ga", 0.3333, 0.6667, 0.2231], ["Ga", 0.3333, 0.1667, 0.2231], ["Ga", 0.5, 0.5, 0.2231], ["Ga", 0.6667, 0.8333, 0.2231], ["Ga", 0.5, 0.0, 0.2231], ["Ga", 0.6667, 0.3333, 0.2231], ["Ga", 0.8333, 0.6667, 0.2231], ["Ga", 0.8333, 0.1667, 0.2231], ["N", 0.1667, 0.6667, 0.2368], ["N", 0.3333, 1.0, 0.2368], ["N", 0.1667, 0.1667, 0.2368], ["N", 0.3333, 0.5, 0.2368], ["N", 0.5, 0.8333, 0.2368], ["N", 0.5, 0.3333, 0.2368], ["N", 0.6667, 0.6667, 0.2368], ["N", 0.8333, 1.0, 0.2368], ["N", 0.6667, 0.1667, 0.2368], ["N", 0.8333, 0.5, 0.2368], ["N", 0.0, 0.8333, 0.2368], ["N", 1.0, 0.3333, 0.2368], ["H", 0.3333, 1.0, 0.2587], ["H", 0.1667, 0.1667, 0.2587], ["H", 0.3333, 0.5, 0.2587], ["H", 0.5, 0.8333, 0.2587], ["H", 0.6667, 0.6667, 0.2587], ["H", 0.6667, 0.1667, 0.2587], ["H", 0.8333, 0.5, 0.2587], ["H", 0.0, 0.8333, 0.2587], ["H", 1.0, 0.3333, 0.2587], ["N", 0.7765, 0.5248, 0.7649], ["Nb", 0.5814, 0.2587, 0.875], ["N", 0.5143, 0.0027, 0.6443], ["Nb", 0.4776, 0.6396, 0.661], ["O", 0.704, 0.7427, 0.7458], ["Hf", 0.9206, 0.4482, 0.7089], ["O", 0.4288, 0.2878, 0.7556], ["O", 0.4003, 0.5901, 0.6977], ["N", 0.9706, 0.1557, 0.917], ["O", 0.838, 0.2406, 0.7932], ["O", 0.5285, 0.0933, 0.6939], ["O", 0.6489, 0.6567, 0.6866], ["Nb", 0.5609, 0.7334, 0.7212], ["O", 0.4276, 0.78, 0.8831], ["O", 0.7469, 0.3944, 0.8569], ["O", 0.5831, 0.396, 0.9014], ["Nb", 0.2873, 0.2856, 0.8746], ["Nb", 0.172, 0.6497, 0.6623], ["O", 0.1903, 0.8404, 0.9612], ["O", 0.8141, 0.2357, 0.7049], ["N", 0.2644, 0.1212, 0.9056], ["O", 0.0197, 0.6595, 0.7316], ["N", 0.1164, 0.1397, 0.8616], ["O", 0.074, 0.8684, 0.8452], ["O", 0.2764, 0.827, 0.8038], ["O", 0.9099, 0.0913, 0.742], ["O", 0.99, 0.3342, 0.8671], ["O", 0.551, 0.494, 0.8046], ["Hf", 0.9269, 0.4705, 0.8774], ["O", 0.5449, 0.5264, 0.9594], ["O", 0.6423, 0.8035, 0.6418], ["N", 0.2557, 0.8071, 0.691], ["O", 0.6599, 0.3584, 0.6419], ["O", 0.6981, 0.8883, 0.9605], ["O", 0.346, 0.4526, 0.8514], ["Hf", 0.7915, 0.1835, 0.7518], ["N", 0.2677, 0.0595, 0.6998], ["O", 0.6093, 0.7364, 0.8452], ["O", 0.1506, 0.2321, 0.6999], ["Nb", 0.2017, 0.8901, 0.7241], ["N", 0.9208, 0.8377, 0.7013], ["Hf", 0.0349, 0.673, 0.9371], ["Nb", 0.6597, 0.4869, 0.6671], ["O", 0.6006, 0.1028, 0.8598], ["N", 0.4681, 0.472, 0.6458], ["O", 0.0186, 0.583, 0.6371], ["O", 0.1052, 0.6477, 0.8579], ["Nb", 0.4761, 0.5861, 0.8244], ["O", 0.9529, 0.4013, 0.7487], ["Nb", 0.3538, 0.9831, 0.6657], ["Nb", 0.0093, 0.0515, 0.7155], ["Nb", 0.0104, 0.2639, 0.6684], ["O", 0.6445, 0.2495, 0.7474], ["O", 0.7245, 0.7305, 0.9188], ["Nb", 0.0961, 0.7555, 0.8167], ["O", 0.1359, 0.3054, 0.9608], ["O", 0.4083, 0.6666, 0.8004], ["O", 0.5231, 0.1322, 0.9113], ["Hf", 0.6866, 0.5346, 0.9327], ["O", 0.2367, 0.3379, 0.9096], ["N", 0.1178, 0.5549, 0.9116], ["N", 0.352, 0.9583, 0.7485], ["N", 0.6745, 0.3582, 0.9585], ["Hf", 0.5881, 0.3624, 0.7805], ["N", 0.8486, 0.2028, 0.6447], ["O", 0.2876, 0.1353, 0.9609], ["N", 0.9868, 0.9311, 0.9081], ["O", 0.9864, 0.0013, 0.9599], ["O", 0.885, 0.5921, 0.9071], ["Nb", 0.6745, 0.1197, 0.8138], ["O", 0.9518, 0.9288, 0.6398], ["Hf", 0.8834, 0.7443, 0.7437], ["O", 0.9963, 0.5503, 0.8114], ["O", 0.7846, 0.6453, 0.6435], ["Hf", 0.5999, 0.9041, 0.8604], ["Hf", 0.3066, 0.2635, 0.6712], ["O", 0.4222, 0.2368, 0.857], ["Nb", 0.1297, 0.1505, 0.9319], ["N", 0.2035, 0.8465, 0.9053], ["Hf", 0.0129, 0.3528, 0.9335], ["Nb", 0.4398, 0.8623, 0.7792], ["Nb", 0.1197, 0.9609, 0.8825], ["Hf", 0.9329, 0.1411, 0.8715], ["O", 0.8353, 0.2089, 0.9619], ["N", 0.0106, 0.7566, 0.7825], ["N", 0.6252, 0.8809, 0.6969], ["Nb", 0.8232, 0.854, 0.6698], ["O", 0.3275, 0.1366, 0.643], ["O", 0.4406, 0.7551, 0.7479], ["N", 0.8241, 0.3188, 0.9113], ["O", 0.8694, 0.6621, 0.9606], ["O", 0.7432, 0.9702, 0.894], ["O", 0.7891, 0.0583, 0.8394], ["Hf", 0.3391, 0.0187, 0.935], ["Nb", 0.2354, 0.708, 0.8878], ["O", 0.4898, 0.3369, 0.6929], ["O", 0.5231, 0.9189, 0.8213], ["Nb", 0.949, 0.5503, 0.7724], ["O", 0.5882, 0.2281, 0.8093], ["N", 0.6216, 0.02, 0.7745], ["Nb", 0.6874, 0.2183, 0.9393], ["N", 0.8926, 0.051, 0.6829], ["N", 0.1589, 0.293, 0.6442], ["N", 0.0741, 0.4677, 0.6828], ["O", 0.782, 0.5004, 0.6964], ["O", 0.5017, 0.0349, 0.9606], ["Hf", 0.6793, 0.0697, 0.6748], ["O", 0.0591, 0.9439, 0.7441], ["Nb", 0.8098, 0.9144, 0.928], ["O", 0.0194, 0.51, 0.9622], ["O", 0.2144, 0.8455, 0.6395], ["N", 0.324, 0.6498, 0.6418], ["Hf", 0.463, 0.1818, 0.7252]]}, "definitions": "The barrier for holes is the channel's valence edge less the insulator's, and that for electrons is the insulator's conduction edge less the channel's. By our own rule, the glass's valence edge passes over one filled level for every 20 anions, which in oxides usually puts it 0.2 to 0.7 eV under the highest, and with nitrogen can put it further. Its conduction edge passes over up to as many empty levels that are spread over fewer than ten atoms.", "run_times": ["r²SCAN and HSE06 on the channel's crystal (4 atoms): 11 s on 16 vCPUs (Intel Xeon).", "melt, quench and vibrations of the glass with PET-MAD, 6 runs (105 atoms): 1,470 to 2,579 s each on 4 vCPUs (AMD EPYC).", "r²SCAN relaxation of the glass in the DFT code, 6 runs (105 atoms): 339 to 1,140 s each on 16 vCPUs (AMD EPYC, Intel Xeon).", "levels of the glass in the DFT code, once with HSE06 and twice with dielectric-dependent PBE0, 6 runs (105 atoms): 449 to 666 s each on 16 vCPUs (AMD EPYC, Intel Xeon).", "melt and quench of the insulator on the channel with PET-MAD, 10 runs (281 atoms): 841 to 1,928 s each on 16 vCPUs (AMD EPYC, Intel Xeon).", "r²SCAN relaxation of the stack in the DFT code, 10 runs (371 atoms): 485 to 1,238 s each on 16 vCPUs (AMD EPYC, Intel Xeon)."]}